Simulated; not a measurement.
{"formula": "MnAg2Au8", "space_group": "C2/m", "property": "orbital make-up of the electronic states", "method": {"name": "r²SCAN, with Löwdin's projections of the states", "program": "our DFT code", "known_error": "In our tests on 61 crystals, our DFT code and VASP agreed within 0.05 eV on a centre and 1 point on a share nine times in ten, but another choice of orbitals often changes a share by 10 to 60% of itself, and typically moves a centre by 0.1 eV, or by 0.3 for an early metal's d and 0.7 for a metal's p."}, "notes": ["Our DFT code projects the states on free atoms' orbitals, made orthogonal by Löwdin's method, and our own script averages over energy, so counts and shares are approximate.", "A shell's centre is the mean energy of the middle 80% of its filled states, over all its element's atoms, and its marks are the means around their 10% and 90% points. Its count includes its share of the bonds, so a formally empty shell has one too.", "Energies are from the Fermi level, and states are counted down to −12 eV. A shell may have gaps between its marks, so its centre is a mean and needn't be a level. Weight in a distant band can pull a mark far out, and the centre too.", "Densities of states are of both spins, and are converged to about 5%, except beside narrow peaks and in dips. Those at the Fermi level are averaged over about 0.1 eV, so beside a steep edge they take in its tail.", "These states are calculated without spin–orbit coupling, which would split Au 5d.", "The remaining notes are on the crystal's structure and ground state.", "r²SCAN can give a metal moments that are too large, or that the real one lacks, and can choose the wrong order."], "caution": "Some of these results are doubtful; see the notes after them.", "structure": {"cell": {"a": 14.818, "b": 4.093, "c": 6.507, "beta": 105.55}, "sites": [["Mn", "2a", 0, 0, 0], ["Ag", "4i", 0.275, 0, 0.3665], ["Au", "4i", 0.0905, 0, 0.4454], ["Au", "4i", 0.1802, 0, 0.9107], ["Au", "4i", 0.365, 0, 0.8219], ["Au", "4i", 0.4554, 0, 0.2691]], "relaxed_in": "r²SCAN", "starting_structure": "a calculated one from the Alexandria database"}, "values": {"filled_shells": {"Mn 3d": {"electrons_per_atom": 5.4, "centre_eV": -3.6, "lower_mark_eV": -5.6, "upper_mark_eV": -2.1}, "Ag 4d": {"electrons_per_atom": 9.9, "centre_eV": -4.59, "lower_mark_eV": -6.3, "upper_mark_eV": -2.9}, "Au 5d": {"electrons_per_atom": 9.8, "centre_eV": -4.46, "lower_mark_eV": -6.4, "upper_mark_eV": -2.5}}, "states_at_the_fermi_level_per_eV_per_atom": 0.28, "mean_states_per_eV_per_atom_in_ranges_from_the_fermi_level": {"−1.5 to 0 eV": 0.28, "−0.3 to 0 eV": 0.28, "0 to 0.3 eV": 0.27, "0 to 1.5 eV": 0.31}, "shares_at_the_fermi_level_percent": {"Au 5d": 19, "Mn 3d": 9, "Ag 4d": 3, "the rest": 68}, "states_at_the_fermi_level_per_eV_per_atom_of_its_element": {"Mn 3d": 0.28, "Ag 4d": 0.048, "Au 5d": 0.073}}, "ground_state": {"method": "r²SCAN", "program": "our DFT code", "energy_above_hull_meV_per_atom": 5, "magnetic_order": "ferromagnetic"}, "notes_on_the_results": {"notes": ["Within 1.5 eV of the Fermi level the density of states, per eV and atom and averaged over about 0.1 eV, is highest (0.47) at the upper end of that range. Within 1.5 eV of the Fermi level it is lowest (0.25) at −1.35 eV.", "The rest of the states lies in shells that aren't named, such as most elements' outer s, or in no orbital, as between the atoms. At the Fermi level it is so large that the named shells are a poor description. Most metals' empty p shells aren't projected on, so their neighbours' counts and shares take in part of that weight."]}, "run_times": {"this_property": ["Our DFT code, r²SCAN single point with density of states (11 atoms, 486 k-points, 3,179-point k-mesh for the density of states, spin-polarised): 3.7 min on 16 vCPUs (AMD EPYC)."]}}